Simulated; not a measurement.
{"formula": "NaSrVF6", "space_group": "P312", "property": "effective masses", "method": {"name": "r²SCAN+U without spin–orbit coupling or phonons, as the bare bands' conductivity masses, averaged over each edge's carriers at 300 K", "program": "The DFT code and BoltzTraP2 26.3.1"}, "notes": ["A carrier's mass is the harmonic mean over directions.", "The distance to the next band is the least at one k-point, among the states within 0.1 eV of the edge.", "A density-of-states mass is that of one band with both spins which would hold as many carriers.", "The moments are held in their order, which a real crystal may have lost at 300 K. Another order, even of nearly the same energy, can halve or double a heavy mass.", "Values are capped at 50 mₑ. A heavier mass is only rough, and the interpolation's noise can make it far too light.", "These masses can depend strongly on the U, and with the same U two codes differed by a quarter in one of our tests. Real carriers in such a crystal may hop as small polarons, which are left out.", "The remaining notes are on the crystal's structure and ground state.", "In our tests on five chlorides and bromides, the gap in r²SCAN with a U was up to 1.5 eV too narrow. We have tested no fluoride, whose gap may be several eV too narrow.", "r²SCAN+U can choose the wrong magnetic order, or give one to a crystal that really has none."], "caution": "Some of these results are doubtful; see the notes after them.", "values": {"electron_mass_mₑ": "over 50", "electron_masses_by_direction_mₑ": {"in the ab plane": "over 50", "along c": 26}, "electron_density_of_states_mass_mₑ": 15, "effective_density_of_conduction_states_at_300_K_per_cm3": 1.5e+21, "conduction_bottom_at": "Γ", "distance_to_the_next_conduction_band_of_its_spin_eV": 2.12, "distance_to_the_conduction_bottom_of_the_other_spin_eV": 1.24, "hole_mass_mₑ": "over 50", "hole_masses_by_direction_mₑ": {"in the ab plane": "over 50", "along c": 41}, "hole_density_of_states_mass_mₑ": 23, "effective_density_of_valence_states_at_300_K_per_cm3": 2.8e+21, "valence_top_at": "M", "distance_to_the_next_valence_band_of_its_spin_eV": 0.0, "distance_to_the_valence_top_of_the_other_spin_eV": "over 3"}, "structure": {"cell": {"a": 5.518, "c": 5.075}, "sites": [["Na", "1a", 0, 0, 0], ["Sr", "1d", "1/3", "2/3", 0.5], ["V", "1e", "2/3", "1/3", 0], ["F", "6l", 0.3742, 0.0428, 0.7831]], "relaxed_in": "r²SCAN+U (U = 1 eV on V)", "starting_structure": "a calculated one from the Alexandria database"}, "ground_state": {"method": "r²SCAN+U", "program": "dft", "energy_above_hull_meV_per_atom": 22, "magnetic_order": "ferromagnetic", "kind_of_order_is_decided_in_this_method": false}, "notes_on_the_results": {"notes": ["Electrons, whose edge lies at Γ: 130 mₑ in the ab plane and 26.2 along c, with a harmonic mean of 56. Their density-of-states mass, that of one band with both spins which would hold as many carriers as all their valleys do, is 15.0 mₑ. At the edge's own wavevector, the next band of its spin lies 2.34 eV higher. Among the states within 0.1 eV of the edge, that vertical distance falls to about 2.12 eV. The other spin's edge lies about 1.24 eV higher.", "Holes, whose edge lies at M: 85 mₑ in the ab plane and 41.0 along c, with a harmonic mean of 63. Their density-of-states mass, that of one band with both spins which would hold as many carriers as all their valleys do, is 23.2 mₑ. At the edge's own wavevector, the next band of its spin lies 0.10 eV lower. Among the states within 0.1 eV of the edge, that vertical distance falls to zero. The other spin's edge lies about 3.53 eV lower.", "The gap of these bands, 1.89 eV, is well under HSE06's, 3.73, but HSE06 can overstate the gaps of such compounds, so either may be the nearer.", "The remaining notes are on the crystal's structure and ground state.", "Another structure of this formula, one from the Materials Project in space group P2_12_12_1, lies 13 meV per atom below the crystal.", "The magnetic order is undecided, since the lowest states are too close to rank with confidence.", "The gap depends on the order: in r²SCAN+U and on the same k-points, another state, with opposed spins and no net moment, has a gap that is 0.05 eV wider."], "on_the_method": {"known_error": "We have no test on magnets or on bands as narrow as its electrons' and holes', whose masses depend strongly on the functional and the U, and whose real carriers often hop as small polarons."}}, "run_times": {"this_property": ["r²SCAN+U single point with band energies, 4 runs (9 atoms, 392 k-points, spin-polarised): from 7 s (bands at 46 k-points) to 33 s (bands at 320 k-points) on 16 vCPUs, summing to 92 s.", "BoltzTraP2, band interpolation and Boltzmann transport (9 atoms, 3 bands, 71 irreducible k-points): 5 s on 4 vCPUs (Intel Xeon).", "Together these used 25 vCPU-minutes."]}}